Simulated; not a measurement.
{"formula": "SnBi", "space_group": "P4/nmm", "property": "Mössbauer parameters", "of": {"nucleus": "119Sn"}, "method": {"name": "r²SCAN+rVV10", "program": "dft", "known_error": "In our tests its isomer shifts missed 27 measured ones by 0.12 mm/s on average, and its splittings were typically a quarter off, and too large for tin(II)."}, "notes": ["The parameters are for atoms at rest. Velocities are for the γ ray of 23.87 keV. The splitting has the sign of eQVzz, for the excited level's tabulated quadrupole moment Q of −132 mb (Stone, IAEA, INDC(NDS)-0833, 2021).", "The isomer shift is against CaSnO₃ or SnO₂, from the density at the nucleus by a straight line that is fitted to the measured shifts of 27 sites. How well it ranks similar crystals hasn't been tested.", "Spin–orbit coupling is left out, which can move the gradients at and beside Sn and Bi. In our tests it moved some heavy elements' by next to nothing, and Bi's in Bi₂Se₃ by over half."], "caution": "Some of these results are doubtful; see the notes after them.", "values": {"sites": {"Sn": {"isomer_shift_mm_per_s": 2.85, "quadrupole_splitting_mm_per_s": 0.01}}}, "structure": {"origin_choice": 2, "cell": {"a": 5.242, "c": 4.518}, "sites": [["Sn", "2a", 0.75, 0.25, 0], ["Bi", "2c", 0.25, 0.25, 0.3681]], "relaxed_in": "r²SCAN+rVV10", "starting_structure": "a calculated one from the Alexandria database"}, "ground_state": {"method": "r²SCAN+rVV10", "program": "dft", "energy_above_hull_meV_per_atom": 86, "magnetic_order": "none"}, "notes_on_the_results": {"notes": ["At Sn, a coarser mesh of k-points changes the quadrupole splitting by 0.01 mm/s.", "So its gradient, in 10²¹ V/m², isn't given as a value: Vzz = −0.138 along c and η = 0.", "By Löwdin's projections, Sn's valence shell holds 1.71 s and 2.25 p electrons, of which the p orbital along the axis of Vzz holds 0.77 electrons, and the two across it 0.74 each on average. These counts move charge from anions to cations, so they compare only between sites with like neighbours, and to about 0.03 electron. In our tests an imbalance of under 0.2 electron followed the gradient poorly. In a few test crystals an s electron was worth about +3.6 mm/s of shift, and a p electron −0.4.", "The remaining notes are on the crystal's structure and ground state.", "Another structure of this formula, one built by analogy in space group Fm-3m, lies 18 meV per atom below the crystal."]}, "run_times": {"this_property": ["r²SCAN+rVV10 single point with electric field gradients, 2 runs (4 atoms): 7 s (3,146 k-points) and 15 s (8,100 k-points) on 16 vCPUs (Intel Xeon).", "r²SCAN+rVV10 single point (4 atoms, 1,620 k-points): 39 s on 4 vCPUs (Intel Xeon).", "Together these used 8.5 vCPU-minutes."]}}